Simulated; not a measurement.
{"formula": "Fr5AgO2Te", "space_group": "P4/mmm", "property": "spin–orbit splittings at the band edges", "method": {"name": "r²SCAN with spin–orbit coupling", "program": "dft", "known_error": "In our tests on 11 semiconductors with no atom heavier than tellurium, r²SCAN's split-off energies were typically 5% under the measured ones (in Carrier and Wei, arXiv:cond-mat/0403409), while its gaps are usually too narrow, and its spin splittings have had only one test against measurement (Sakano et al., arXiv:1205.3005)."}, "notes": ["The bands, and so the gap, were made self-consistent with spin–orbit coupling, with no atom moved.", "The crystal has an inversion, which with time reversal keeps every level twofold, so no band's spins are split.", "The remaining notes are on the crystal's structure and ground state.", "Nearly all the compounds of Fr from which the hull is built are copies of like elements' compounds, so a missing competing phase is likelier than usual.", "r²SCAN+rVV10 puts Cu's and Ag's filled d levels too high, so such a compound's gap is typically 0.6 to 1.1 eV too narrow, and can close."], "structure": {"cell": {"a": 6.039, "c": 9.945}, "sites": [["Fr", "1a", 0, 0, 0], ["Fr", "4i", 0, 0.5, 0.2688], ["Ag", "1b", 0, 0, 0.5], ["O", "2g", 0, 0, 0.298], ["Te", "1c", 0.5, 0.5, 0]], "relaxed_in": "r²SCAN+rVV10", "starting_structure": "a guess, made by putting other elements into another crystal's structure, with its cell estimated from like compounds, by learned potentials and a fit to DFT's volumes"}, "values": {"r²SCAN_gap_without_the_coupling_eV": 1.02, "r²SCAN_gap_with_the_coupling_eV": 1.02, "valence_top_at": "Z", "conduction_bottom_at": "Γ", "valence_spin_splitting_meV": 0, "valence_spin_splitting_coefficient_α_eV_Å": 0, "conduction_spin_splitting_meV": 0, "conduction_spin_splitting_coefficient_α_eV_Å": 0}, "ground_state": {"method": "r²SCAN+rVV10", "program": "dft", "energy_above_hull_meV_per_atom": 27, "magnetic_order": "none"}, "notes_on_the_results": {"notes": ["Without the coupling, neither edge is a threefold level that lies clear of the other bands, so no split-off energy is given."]}, "run_times": {"this_property": ["r²SCAN single point, 2 runs (9 atoms): 22 s (100 k-points) and 24 s (36 k-points) on 4 vCPUs (Intel Xeon).", "r²SCAN single point with band energies, 2 runs (9 atoms, 36 k-points): 25 s (bands at 12 k-points) and 43 s (bands at 42 k-points) on 4 vCPUs (Intel Xeon).", "r²SCAN+SOC single point with band energies (9 atoms, 36 k-points, with a search for the band edges over many further k-points): 6.1 min on 16 vCPUs (Intel Xeon).", "Together these used 1.8 vCPU-hours."]}}